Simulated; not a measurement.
{"material": "amorphous Si₆₆B₂₇Ca₇ oxynitride with 19% N", "nominal_atomic_percent": {"B": 10.23, "Ca": 2.65, "N": 11.8, "O": 50.31, "Si": 25.01}, "how_its_cells_were_made": "The learned potential PET-MAD-S 1.6 cooled 6 melts of about 100 atoms (starting temperature 4200 to 4500 K) at 110 to 120 K/ps, with its pressure corrected to DFT's, to 45% of their starting temperature, and then to 300 K in a few ps. VASP, in r²SCAN+rVV10 without spin, then relaxed each glass's atoms and volume at 0 K. Springs kept the hot anions from pairing. So fast a quench leaves more disorder than a real glass has, and the composition may really crystallise or unmix.", "caution": "Some of these results are doubtful; see the notes after them.", "cells": 6, "density": {"method": "The volume that VASP's r²SCAN+rVV10 gave after the learned potential's quench.", "known_error": "It was 4% from the measured density (root mean square) in 45 oxide glasses and dense films.", "g_per_cm3": 2.43}, "thermal_conductivity": {"method": "Calculated by the harmonic theory of Allen and Feldman, in r²SCAN+rVV10 without spin, by our plane-wave PAW DFT code. That relaxed each cell's atoms again at its volume, to 0.003 eV/Å, and found its force constants by perturbation theory, at 500 eV and Γ. They were interpolated to 4×4×4 wavevectors, with the long-ranged forces of the Born charges. A mode's diffusivity sums its couplings to the others by the heat flux, and we gave that sum's delta function a Gaussian's standard deviation of 1.6 to 1.8 meV, which is four spacings of the lower half of the modes. The modes have Bose–Einstein statistics, and the structure is frozen at every temperature. Anharmonicity, the long free paths of sound waves, any electrons' heat and a film's interfaces are left out.", "known_error": "It usually reads low, and it failed its check on films. For about 55 bulk oxide glasses at room temperature, it gave a median 0.8 of the measured value, and 0.65 to 1.1 for eight in ten. About a quarter of those were measured as diffusivities, which we multiplied by our own heat capacities. For 19 oxide and nitride films the median was 0.8 too, but that range was 0.5 to 1.6, and it predicted the changes between one laboratory's films no better than assuming none. In–Zn and In–Ga–Zn oxides read 0.45 to 0.75, and no oxide of Hf or Zr could be checked. Other temperatures are nearly unchecked, and the cold values can be much lower still, as Si₃N₄'s was at 100 K.", "numerical_tests": "In tests on three to fourteen oxide cells each, other k-points, a higher cutoff or HSE06 moved the value at 300 K by under 2%. Twice the atoms moved Al₂O₃'s by 2%, and SiO₂'s by −1 ± 8%. VASP's force constants, with our own sum, agreed within 3% in two cells.", "cautions": ["Some of these results are doubtful; see the notes after them."], "at_300_k_w_per_m_k": 0.882, "its_standard_error_over_the_cells": 0.03, "by_cell_at_300_k_w_per_m_k": {"1": 0.867, "2": 0.801, "3": 1.03, "4": 0.803, "5": 0.905, "6": 0.889}, "thermal_diffusivity_at_300_k_mm2_per_s": 0.483, "by_temperature_w_per_m_k": {"100 K": 0.408, "150 K": 0.585, "200 K": 0.714, "250 K": 0.809, "300 K": 0.882, "400 K": 0.983, "500 K": 1.05, "600 K": 1.09}, "notes_on_the_results": {"cautions": ["In cell 5, some interpolated modes away from Γ are imaginary, and are left out."]}}, "minimum_thermal_conductivity": {"method": "Cahill and Pohl's formula, for comparison, with the speeds of sound from Voigt's averages of VASP's r²SCAN+rVV10 elastic constants. For those a learned potential proposed how the ions follow a strain.", "known_error": "For about 75 oxides and nitrides, the value at 300 K was a median 1.0 times the measured one, and 0.7 to 1.6 for eight in ten. Such cells' Young's moduli average about a fifth under the measured ones, so the speeds are probably a tenth low.", "longitudinal_and_transverse_speeds_km_per_s": [6.7, 3.83], "at_300_k_w_per_m_k": 1.2, "at_high_temperature_w_per_m_k": 1.5}, "thermodynamics": {"method": "Our harmonic sums over the same r²SCAN+rVV10 modes of our DFT code, at constant volume.", "known_error": "They weren't checked against measurements. They leave out anharmonicity, expansion, the glass transition and the configurational entropy.", "heat_capacity_j_per_g_k": {"100 K": 0.252, "150 K": 0.404, "200 K": 0.537, "250 K": 0.652, "300 K": 0.75, "400 K": 0.902, "500 K": 1.01, "600 K": 1.08}, "vibrational_entropy_at_300_k_j_per_k_and_mole_of_atoms": 12.9, "zero_point_energy_mev_per_atom": 111.0}, "vibrations": {"method": "Our sums over the same harmonic r²SCAN+rVV10 modes and Allen–Feldman diffusivities of our DFT code, with the cells pooled. A participation ratio is 1 where all atoms share a mode's energy equally.", "known_error": "They weren't checked against measurements. In four cells of various glasses, VASP's wavenumbers agreed within about 5 cm⁻¹ (root mean square). So small a cell describes the lowest band poorly, and overstates a localised mode's participation ratio.", "columns": ["per cent of the modes", "their mean diffusivity in mm²/s", "per cent of the conductivity at 300 K", "their mean participation ratio at Γ", "per cent of the infrared intensity at Γ, by the Born charges of every cell"], "by_wavenumber_per_cm": {"0 to 100": [4.7, 0.882, 14.9, 0.35, 0.2], "100 to 200": [11.0, 0.68, 26.0, 0.4, 0.6], "200 to 300": [11.3, 0.558, 20.5, 0.43, 1.1], "300 to 400": [11.8, 0.473, 16.2, 0.47, 3.1], "400 to 500": [10.6, 0.357, 9.6, 0.45, 6.3], "500 to 600": [6.6, 0.275, 3.9, 0.36, 3.9], "600 to 700": [6.8, 0.27, 3.1, 0.28, 3.7], "700 to 800": [6.8, 0.269, 2.5, 0.31, 5.1], "800 to 900": [6.4, 0.162, 1.1, 0.22, 9.9], "900 to 1000": [5.9, 0.131, 0.6, 0.15, 15.0], "1000 to 1100": [6.6, 0.191, 0.8, 0.17, 19.5], "1100 to 1200": [4.8, 0.207, 0.5, 0.15, 9.6], "1200 to 1300": [2.7, 0.154, 0.1, 0.09, 7.2], "1300 to 1400": [2.1, 0.218, 0.1, 0.08, 7.5], "1400 to 1500": [1.3, 0.137, 0.0, 0.05, 4.1], "1500 to 1600": [0.4, 0.068, 0.0, 0.03, 1.5], "1600 to 1700": [0.1, 0.011, 0.0, 0.02, 0.1], "1900 to 2000": [0.2, 0.054, 0.0, 0.02, 1.4]}}, "dielectric_response": {"method": "Perturbation theory in r²SCAN+rVV10 by our DFT code, on a shifted 2×2×2 mesh, with the ions' part from the harmonic modes at Γ. One soft mode can dominate that part in a cell, so these are medians over every cell.", "known_error": "These weren't themselves checked against measurements. In 356 oxide cells both constants were a median 2% above those of a method in VASP, whose static constant erred by about 25% against measured oxides. That one was 1.6 to 1.8 times too high for five of nine films with much La or Zr, and only 0.4 to 0.6 of the four highest measured constants, those of Nb₂O₅, SrTa₂O₆, LaLuO₃ and a bismuth borate.", "electronic_dielectric_constant": 2.56, "static_dielectric_constant": 5.41, "mean_born_charges_e": {"B": 2.16, "Ca": 2.37, "N": -2.01, "O": -1.69, "Si": 3.22}}, "notes_on_the_results": {"caution": ["In these cells, as last relaxed in r²SCAN+rVV10 by our DFT code, boron has only two neighbours within 2 Å at 4 of 61 sites. The learned potential's fast quench often leaves such atoms, which a real glass needn't have. In r²SCAN+rVV10, cells with them typically have a harmonic mode at 1,800 to 2,100 cm⁻¹, which cells without them lack."]}, "run_times": ["r²SCAN+rVV10 relaxation, perturbation theory with a field and Allen–Feldman sums in our DFT code, 6 runs (98 to 101 atoms): 261 to 562 s each on 16 vCPUs (AMD EPYC)."]}